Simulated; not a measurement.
{"formula": "Th4GeAsSe2", "space_group": "P2/m", "property": "optical response and colour of a metal", "method": {"name": "r²SCAN+rVV10", "program": "dft", "known_error": "In our tests on 21 metals, its reflectance near 633 nm missed the measured one by 4 percentage points in the median, but by 19 to 28 in copper, TiN and AuAl₂, and in an earlier test by 38 in VN."}, "notes": ["The spectrum is that of independent particles, without local fields or spin–orbit coupling. The free electrons' damping isn't calculated, but taken as 0.1 eV. The transitions between bands are smeared by 0.1 eV, and their lifetimes, which would smooth peaks and dips, are left out.", "A reflectance is a flat surface's at normal incidence, and the colour is that of its mirror reflection in daylight. They and ε are means over polarisations. The film is free-standing and has that mean ε, and the sunlight is AM1.5G. The sphere is far smaller than the wavelength, and a value for a range is a mean over photon energy. The dip is the lowest clear local minimum from 390 to 750 nm, and its place is only rough.", "The lowest plasmon is taken as the first energy at which ε₁ rises through zero with an ε₂ under 2, or under 5 if that zero is sharp. The strongest peak of energy loss can lie far higher. Over 8 eV ε₁ often grazes zero, so the plasmon can be many eV wide, and another zero could have counted. Its energy hasn't been tested against measurement."], "values": {"unscreened_plasma_energy_of_free_electrons_eV": 4.91, "polarisation_of_plasmon_and_onset": "none, as they are those of the mean ε", "lowest_plasmon_eV": 13.45, "interband_onset_eV": null, "reflectance_percent": {"450 nm": 27, "550 nm": 26, "633 nm": 30, "650 nm": 33}, "permittivity_at_633_nm": {"ε1": 0.23, "ε2": 5.0}, "dip_in_reflectance": {"wavelength_nm": 580, "reflectance_percent": 25}, "interband_ε2": {"0.5 eV": 43, "0.75 eV": 24, "1 eV": 10, "1.25 eV": 6.1, "1.5 eV": 5.2, "2 eV": 4.7, "3 eV": 6.8, "5 eV": 8.7}, "colour_CIELAB": {"L*": 59, "a*": 2, "b*": -1, "C*": 3}, "sunlight_absorbed_by_an_opaque_piece_percent": 47, "daylight_through_a_10_nm_film_percent": 58, "width_of_hyperbolic_range_eV": 0.0, "absorption_of_a_small_sphere_in_water_um2_per_um3": {"400 to 700 nm": 20, "700 to 1350 nm": 14}, "mean_interband_ε2_from_800_to_2500_nm": 16}, "structure": {"cell": {"a": 7.296, "b": 4.247, "c": 7.35, "beta": 109.65}, "sites": [["Th", "2m", 0.2419, 0, 0.7487], ["Th", "2n", 0.2413, 0.5, 0.2457], ["Ge", "1a", 0, 0, 0], ["As", "1f", 0, 0.5, 0.5], ["Se", "1e", 0.5, 0.5, 0], ["Se", "1g", 0.5, 0, 0.5]], "relaxed_in": "r²SCAN+rVV10", "starting_structure": "a calculated one from the Alexandria database"}, "ground_state": {"method": "r²SCAN+rVV10", "program": "dft", "energy_above_hull_meV_per_atom": 0, "magnetic_order": "none"}, "notes_on_the_results": {"notes": ["The mean ε₁ first rises through zero at 1.94 eV, but with an ε₂ of 5.0 that is too damped to count as a plasmon. With such a loss a zero counts only if its width is under a fifth of its energy, and this one's width is 0.86 eV. The lowest zero that is sharp, or has little loss, is the plasmon at 13.45 eV.", "Up to 8 eV, the mean ε₂ of the transitions between bands has local peaks of 9.4 at 3.4 eV and 10 at 6.2 eV. It is already over 1 at 0.3 eV, the lowest energy that is looked at, so no onset is given. A clear window, in which it stays under 1 just above the plasmon, is looked for only where the plasmon lies under 5 eV.", "At 633 nm, depending on the polarisation, the reflectance runs from 29 to 32%, a contrast of 3 points.", "Between 0.5 and 5 eV, a small sphere of it in water absorbs with its most prominent peak at 1.75 eV, where its cross-section for each volume is 35 μm² per μm³ and ε is −2.6 + 5.1i for the polarisation that absorbs most. The sphere's plasmon needs ε₁ near −3.5 and a small ε₂.", "From 6.30 eV to 6.57 eV, ε₁ is negative for one polarisation and positive for another. But to count as hyperbolic it has to be larger in size than ε₂ in both, and no such range is 0.05 eV wide. Within that stretch it comes nearest at 6.32 eV, where ε is −0.35 + 10i at 49° from c and 0.21 + 9.0i along b."]}, "run_times": {"this_property": ["r²SCAN+rVV10 single point with independent-particle optics (8 atoms, 250 k-points, 164 bands, k·p interpolation between the k-points): 92 s on 16 vCPUs (Intel Xeon)."]}}